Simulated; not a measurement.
{"formula": "SmNi2As2", "space_group": "P4/nmm", "property": "Bader charges", "method": {"name": "r²SCAN, with Bader's analysis of the density", "program": "our DFT code", "known_error": "In our tests on ten compounds of lanthanides with 4f in the core, our DFT code's charge on the lanthanide was 0.03 to 0.08 e higher than VASP's, and no other element's differed by more."}, "notes": ["Sites are numbered by element in the order of the structure's list, and are given only where an element's atoms differ by 0.05 e or more.", "A Bader charge is not an oxidation state: in a salt it's usually smaller, and in an alloy it also counts how the atoms share the space.", "Our own script averages the atoms' charges, and gives any maximum of the density on a bond between two like atoms of a non-metal or metalloid to those atoms.", "Electrons between the atoms, as in an electride, count as an atom's unless the density has a maximum there.", "The remaining notes are on the crystal's structure and ground state.", "Sm is calculated as trivalent, with its 4f electrons held in the core, so their moment and levels are left out. Its PAW file is pslibrary's, regenerated with an added f projector that was set by agreement with VASP."], "caution": "The crystal's structure or ground state is in some doubt; see the notes after the results.", "structure": {"origin_choice": 2, "cell": {"a": 4.17, "c": 9.323}, "sites": [["Sm", "2c", 0.25, 0.25, 0.2475], ["Ni", "2a", 0.75, 0.25, 0], ["Ni", "2c", 0.25, 0.25, 0.6182], ["As", "2b", 0.75, 0.25, 0.5], ["As", "2c", 0.25, 0.25, 0.8709]], "relaxed_in": "r²SCAN", "starting_structure": "a calculated one from the Materials Project"}, "values": {"mean_charges_e": {"Sm": 1.62, "Ni": -0.18, "As": -0.64}, "charges_of_unlike_sites_e": {"Ni1": -0.14, "Ni2": -0.21, "As1": -0.48, "As2": -0.79}, "mean_basin_volumes_Å3": {"Sm": 17.6, "Ni": 13.0, "As": 18.7}}, "ground_state": {"method": "r²SCAN", "program": "our DFT code", "energy_above_hull_meV_per_atom": 6, "magnetic_order_without_4f_moments": "none"}, "notes_on_the_results": {"notes": ["The remaining notes are on the crystal's structure and ground state.", "Learned potentials relaxed some other structures of this formula and put them higher, and DFT didn't calculate them, so one may still be lower."]}, "run_times": {"this_property": ["Our DFT code, r²SCAN single point with Bader charges (10 atoms, 576 k-points): 42 s on 4 vCPUs (AMD EPYC)."]}}